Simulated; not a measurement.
{"material": "amorphous Hf₈₀Ta₂₀ oxide", "nominal_atomic_percent": {"Hf": 25.81, "O": 67.74, "Ta": 6.45}, "how_its_cells_were_made": "The learned potential PET-MAD-S 1.6 cooled 6 melts of about 98 atoms (starting temperature 4300 to 4500 K) at 94 to 99 K/ps, with its pressure corrected to DFT's, to 45% of their starting temperature, and then to 300 K in a few ps. VASP, in r²SCAN+rVV10 without spin, then relaxed each glass's atoms and volume at 0 K. Springs kept the hot anions from pairing. So fast a quench leaves more disorder than a real glass has, and the composition may really crystallise or unmix.", "cell": "Number 2 of 6. One cell's values scatter about the glass's.", "atoms_in_the_cell": {"Hf": 25, "O": 65, "Ta": 6}, "structure": {"method": "A learned potential's quench, last relaxed in r²SCAN+rVV10 by our DFT code.", "cubic_cell_side_angstrom": 10.6, "positions_angstrom": {"Hf": [[8.71, 3.67, 4.98], [4.11, 5.0, 3.02], [9.99, 10.05, 8.78], [8.97, 9.56, 5.04], [5.3, 4.69, 5.92], [7.13, 1.72, 10.03], [3.46, 7.95, 0.47], [7.99, 7.1, 7.1], [6.82, 10.33, 7.44], [3.21, 3.79, 8.32], [1.76, 10.47, 2.65], [6.26, 9.73, 1.96], [1.41, 4.9, 0.34], [9.19, 4.26, 1.7], [6.06, 1.67, 4.64], [8.74, 7.2, 0.39], [1.57, 8.95, 5.99], [3.91, 7.88, 4.11], [4.63, 7.63, 7.82], [8.8, 1.09, 2.34], [2.03, 5.32, 5.78], [1.36, 3.09, 2.86], [7.3, 6.84, 3.2], [1.07, 7.23, 8.82], [4.44, 2.32, 1.77]], "O": [[9.44, 7.23, 2.34], [5.1, 6.7, 10.04], [2.84, 4.12, 1.7], [7.57, 5.51, 1.26], [5.94, 1.35, 8.32], [3.9, 6.88, 2.22], [2.76, 1.6, 8.67], [1.53, 1.63, 4.28], [5.37, 1.7, 0.24], [3.72, 8.22, 6.12], [1.63, 6.87, 0.26], [8.82, 9.05, 7.14], [1.74, 3.4, 6.71], [7.67, 0.39, 5.76], [0.5, 5.12, 2.33], [2.19, 9.27, 1.24], [0.36, 1.13, 7.99], [0.17, 0.53, 10.43], [4.83, 9.34, 0.74], [6.57, 8.34, 7.87], [8.03, 7.56, 5.06], [10.45, 0.11, 2.69], [8.29, 2.62, 0.99], [1.49, 7.03, 6.74], [3.69, 5.42, 7.19], [8.18, 0.38, 8.84], [7.21, 7.99, 1.39], [4.82, 3.13, 3.73], [0.94, 9.12, 7.94], [0.09, 10.47, 5.66], [2.5, 0.3, 6.44], [4.36, 2.85, 6.78], [0.0, 5.19, 5.17], [9.88, 2.44, 5.91], [0.35, 3.08, 0.83], [3.94, 5.93, 4.88], [1.85, 6.76, 4.02], [4.96, 4.15, 9.23], [6.11, 6.19, 6.87], [5.3, 4.31, 1.32], [2.58, 9.39, 4.11], [5.75, 8.38, 3.56], [9.93, 2.95, 3.19], [4.64, 9.79, 8.11], [6.78, 3.34, 5.66], [5.21, 0.36, 5.91], [9.86, 5.38, 10.59], [8.7, 5.22, 3.58], [2.37, 3.28, 10.11], [6.04, 5.51, 3.9], [7.77, 2.17, 3.73], [7.5, 3.78, 9.48], [2.57, 1.57, 1.92], [9.95, 8.39, 9.94], [2.43, 4.17, 4.14], [8.45, 4.83, 6.88], [9.8, 6.48, 8.11], [3.06, 7.88, 9.03], [7.59, 0.24, 0.87], [5.37, 0.8, 2.87], [7.66, 6.25, 9.34], [10.56, 8.19, 4.75], [10.23, 3.32, 8.92], [1.7, 5.26, 8.88], [7.98, 10.05, 3.33]], "Ta": [[4.09, 0.88, 7.45], [6.07, 5.14, 10.34], [0.92, 2.03, 9.64], [9.02, 4.74, 8.68], [0.0, 6.48, 3.76], [0.96, 1.66, 6.1]]}}, "density": {"method": "The volume that VASP's r²SCAN+rVV10 gave after the learned potential's quench.", "known_error": "It was 4% from the measured density (root mean square) in 45 oxide glasses and dense films.", "g_per_cm3": 9.18}, "thermal_conductivity": {"method": "Calculated by the harmonic theory of Allen and Feldman, in r²SCAN+rVV10 without spin, by our plane-wave PAW DFT code. That relaxed the cell's atoms again at its volume, to 0.003 eV/Å, and found its force constants by perturbation theory, at 500 eV and Γ. They were interpolated to 4×4×4 wavevectors, with the long-ranged forces of the Born charges. A mode's diffusivity sums its couplings to the others by the heat flux, and we gave that sum's delta function a Gaussian's standard deviation of 1.2 meV, which is four spacings of the lower half of the modes. The modes have Bose–Einstein statistics, and the structure is frozen at every temperature. Anharmonicity, the long free paths of sound waves, any electrons' heat and a film's interfaces are left out.", "known_error": "It usually reads low, and it failed its check on films. For about 55 bulk oxide glasses at room temperature, it gave a median 0.8 of the measured value, and 0.65 to 1.1 for eight in ten. About a quarter of those were measured as diffusivities, which we multiplied by our own heat capacities. For 19 oxide and nitride films the median was 0.8 too, but that range was 0.5 to 1.6, and it predicted the changes between one laboratory's films no better than assuming none. In–Zn and In–Ga–Zn oxides read 0.45 to 0.75, and no oxide of Hf or Zr could be checked. Other temperatures are nearly unchecked, and the cold values can be much lower still, as Si₃N₄'s was at 100 K.", "at_300_k_w_per_m_k": 0.831, "along_x_y_and_z_at_300_k_w_per_m_k": [0.855, 0.876, 0.764], "by_temperature_w_per_m_k": {"100 K": 0.4, "150 K": 0.554, "200 K": 0.674, "250 K": 0.765, "300 K": 0.831, "400 K": 0.917, "500 K": 0.967, "600 K": 0.996}}, "dielectric_response": {"method": "Perturbation theory in r²SCAN+rVV10 by our DFT code, on a shifted 2×2×2 mesh, with the ions' part from the harmonic modes at Γ. One soft mode can dominate that part in a cell.", "known_error": "These weren't themselves checked against measurements. In 356 oxide cells both constants were a median 2% above those of a method in VASP, whose static constant erred by about 25% against measured oxides. That one was 1.6 to 1.8 times too high for five of nine films with much La or Zr, and only 0.4 to 0.6 of the four highest measured constants, those of Nb₂O₅, SrTa₂O₆, LaLuO₃ and a bismuth borate.", "electronic_dielectric_constant": 4.46, "static_dielectric_constant": 20.7, "mean_born_charges_e": {"Hf": 5.07, "O": -2.51, "Ta": 6.11}}, "run_times": ["r²SCAN+rVV10 relaxation, perturbation theory with a field and Allen–Feldman sums in our DFT code (96 atoms): 670 s on 16 vCPUs (AMD EPYC)."]}